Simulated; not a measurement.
{"formula": "Li4Tl3Sn", "space_group": "I4/mmm", "property": "relaxed structure and formation energy", "method": {"name": "r²SCAN", "program": "our DFT code", "known_error": "On alloys and other crystals with few anions or none in our tests, it missed measured formation enthalpies by 0.05 eV per atom and volumes by 1.5% on average. Its competing phases and elements may have used any of our builds. Put on one zero, their energies agreed within 0.13 meV per atom in nine of ten, but about one magnetic run in fifty ended in another state."}, "notes": ["A learned potential took the relaxation's first steps, and DFT finished it. No distortion of lower symmetry was looked for, except any that an order of spins or orbitals brings, so the crystal may be unstable against one.", "The values with spin–orbit coupling rest on a further run, with no atom moved. All the others leave it out. In our tests on six compounds, our DFT code and VASP differed by 0.01 eV per atom on average in the coupling's effect on the formation energy.", "The hull is built from a list of measured and predicted phases of these elements, in the same method. Most of those were relaxed by a learned potential and then loosely by DFT, which in a few left the potential's cell as it was.", "Without spin–orbit coupling, which lowers free atoms of Tl, Pb, Bi and Po, the cohesive energy is too high.", "The states at the Fermi level are averaged over about 0.1 eV.", "A label such as Tl1 counts that element's sites, in the structure's order.", "The formation energy is relative to bcc Li, hcp Tl and grey Sn.", "Our list of phases has no other structure of this formula, so none was compared.", "r²SCAN puts grey tin, the reference for Sn, about 0.1 eV per atom too far below white tin, the metal (against the real difference in Mehl et al., arXiv:2010.07168). So a metal's formation energy can be about 0.1 eV too high for each Sn atom, as our fit to measured intermetallics also finds, with a wide scatter. That changes its energy above the hull only where elemental Sn is a competing phase."], "structure": {"cell": {"a": 4.994, "c": 13.261}, "sites": [["Li", "8g", 0, 0.5, 0.1236], ["Tl", "2a", 0, 0, 0], ["Tl", "4e", 0, 0, 0.2535], ["Sn", "2b", 0, 0, 0.5]], "relaxed_in": "r²SCAN", "before_relaxation": {"source": "a calculated one from the Alexandria database", "space_group": "I4/mmm", "cell": {"a": 4.96, "c": 13.655}, "sites": [["Li", "8g", 0, 0.5, 0.1222], ["Tl", "2a", 0, 0, 0], ["Tl", "4e", 0, 0, 0.2532], ["Sn", "2b", 0, 0, 0.5]]}}, "values": {"formation_energy_eV_per_atom": -0.271, "energy_above_hull_meV_per_atom": 15, "cohesive_energy_eV_per_atom": 2.25, "band_gap_eV": 0.0, "states_at_fermi_level_per_eV_per_atom": 0.26, "unenhanced_sommerfeld_coefficient_mJ_per_K2_per_mol_of_atoms": 0.61, "density_g_per_cm3": 7.63, "volume_Å3_per_atom": 20.67, "magnetic_order": "none", "formation_energy_with_spin_orbit_eV_per_atom": -0.298, "band_gap_with_spin_orbit_eV": 0.0, "states_at_fermi_level_with_spin_orbit_per_eV_per_atom": 0.2, "dimensions_of_bonding": 3, "is_polar": false, "nearest_neighbours_Å": {"Li–Tl": 2.98, "Li–Sn": 2.99}, "neighbours": {"Li": "6 Tl (2 at 2.98, 2 at 2.99 and 2 at 3.03 Å), 2 Sn at 2.99 Å and 2 Li at 3.28 and 3.35 Å", "Tl1": "8 Li at 2.99 Å and 2 Tl at 3.36 Å", "Tl2": "8 Li (4 at 2.98 and 4 at 3.03 Å), 1 Sn at 3.27 Å and 5 Tl (1 at 3.36 and 4 at 3.53 Å)", "Sn": "8 Li at 2.99 Å and 2 Tl at 3.27 Å"}, "lowest_mixture_of_other_formulas": [{"formula": "Li13Sn5", "space_group": "P-3m1", "share_of_atoms": 0.45, "formation_energy_eV_per_atom": -0.439, "structure_is_from": "the Materials Project"}, {"formula": "LiTl", "space_group": "Pm-3m", "share_of_atoms": 0.35, "formation_energy_eV_per_atom": -0.251, "structure_is_from": "the Materials Project"}, {"formula": "Tl", "share_of_atoms": 0.2}], "energy_above_that_mixture_meV_per_atom": 15}, "notes_on_the_results": {"notes": ["The relaxed crystal is itself among the listed phases, one from Alexandria.", "No moments survive from a start with parallel spins."]}, "run_times": {"relaxation_and_ground_state": ["The learned potential PET-MAD, first guess at the structure, which DFT may not use (8 atoms): 10 s on 4 vCPUs (AMD EPYC).", "Our DFT code, r²SCAN single point, 4 runs (8 atoms): from 8 s (200 k-points, light settings) to 16 s (200 k-points, spin-polarised, light settings) on 4 vCPUs (Intel Xeon), summing to 54 s.", "Our DFT code, r²SCAN relaxation (8 atoms, 243 k-points, 9 steps): 14 s on 4 vCPUs (Intel Xeon).", "Our DFT code, r²SCAN single point with band energies (8 atoms, 256 k-points, bands at 153 k-points): 6 s on 16 vCPUs (Intel Xeon).", "Our DFT code, r²SCAN single point with density of states (8 atoms, 147 k-points, 1,176-point k-mesh for the density of states): 28 s on 4 vCPUs (Intel Xeon).", "Our DFT code, r²SCAN+SOC single point with density of states (8 atoms, 147 k-points, 1,176-point k-mesh for the density of states): 21 s on 16 vCPUs (Intel Xeon).", "Together these used 14 vCPU-minutes."]}}